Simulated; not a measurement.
{"formula": "GdZnTl", "space_group": "P6_3/mmc", "property": "surface energy and work function", "of": {"face": "(1 0 -1 0)", "termination": "ZnTl, with 2 Gd at 1.36 Å beneath it as cut"}, "method": {"name": "r²SCAN on a slab", "program": "dft", "known_error": "In our r²SCAN tests on four faces of Fe and Ni, work functions were 0.25 to 1.0 eV too low, and Fe's mean surface energy matched measurement; other magnets' are untested."}, "notes": ["The slab was started in the crystal's magnetic order, and no other was tried at the face.", "The surface stress is rough: in our test on one face of a metal, it went from 0.8 to 1.9 N/m with the mesh and the thickness.", "The moments are sizes, for each element's outermost atoms, however deep those lie. Each is within a sphere whose radius is about 0.4 of its atom's shortest bond, so a change in that bond at the face changes the value by that alone.", "The cut breaks 11.7 Gd–Tl (3.27 Å), 11.7 Gd–Zn (3.27 Å) and 11.7 Zn–Tl (2.72 Å) bonds per nm², for the two new faces together.", "The slab is bare and stoichiometric. A learned potential (PET-OMat, with Tb for Gd) chose its cut and starting positions, from which r²SCAN relaxed it, with its middle held. A reconstruction may have been missed, and no other thickness was tried.", "The values leave out spin–orbit coupling.", "The remaining notes are on the crystal's structure and ground state.", "A real form can lie above another if it is made at high pressure or temperature. DFT can also misrank two forms, as r²SCAN puts rutile above anatase, and hcp Co above bcc.", "r²SCAN can choose the wrong magnetic order in a metal."], "caution": "Some of these results are doubtful; see the notes after them.", "values": {"surface_energy_J_per_m2": 1.2, "work_function_eV": 4.47, "tensile_surface_stress_averaged_over_directions_N_per_m": 2.2, "outer_atoms_move_out_from_slab_middle_A": {"Zn": 0.07, "Tl": 0.2}, "moment_within_spheres_of_topmost_atoms_μB": {"Gd": 7.34}, "their_moment_within_spheres_in_the_crystal_μB": {"Gd": 7.27}}, "structure": {"cell": {"a": 4.704, "c": 7.272}, "sites": [["Gd", "2a", 0, 0, 0], ["Zn", "2c", "1/3", "2/3", 0.25], ["Tl", "2d", "1/3", "2/3", 0.75]], "relaxed_in": "r²SCAN", "starting_structure": "a calculated one from the Materials Project", "slab": {"atoms": 18, "thickness_A": 12.2, "surface_cell": {"a": 4.7, "b": 7.27, "gamma": 90.0}}}, "ground_state": {"method": "r²SCAN", "program": "dft", "energy_above_hull_meV_per_atom": 40, "magnetic_order": "ferromagnetic", "kind_of_order_is_decided_in_this_method": false}, "notes_on_the_results": {"notes": ["Relaxed in a learned potential, the crystal itself gains a little by distorting, which may have lowered this surface energy by up to 0.11 J/m².", "The remaining notes are on the crystal's structure and ground state.", "The crystal lies 40 meV per atom above another structure of this formula, one from OQMD in space group P6_3mc.", "The magnetic order is undecided, since the lowest states are too close to rank with confidence."]}, "run_times": {"this_property": ["The learned potential PET-OMat, first guess at the structure, which DFT may not use (6 atoms): 12 s on 4 vCPUs (AMD EPYC).", "The learned potential PET-OMat, screening and relaxations of candidate slabs, 3 runs (at most 96 atoms): from 53 s (1 face) to 3.8 min (13 faces) on 16 vCPUs (AMD EPYC), summing to 5.6 min.", "r²SCAN relaxation in a fixed cell, 5 runs (spin-polarised, cell with vacuum): from 41 s (18 atoms, 40 k-points, 4 steps) to 6.5 min (36 atoms, 20 k-points, 7 steps) on 16 vCPUs (AMD EPYC), summing to 14 min.", "r²SCAN single point, 7 runs (spin-polarised): from 47 s (18 atoms, 96 k-points, cell with vacuum) to 7.5 min (36 atoms, 42 k-points, cell with vacuum) on 16 vCPUs (AMD EPYC), summing to 20 min.", "r²SCAN single point, 2 runs (6 atoms, spin-polarised): 1.7 min (1,440 k-points) and 1.9 min (1,536 k-points) on 4 vCPUs (AMD EPYC).", "Together these used 11 vCPU-hours.", "These runs were for 5 cuts of its faces together."]}}